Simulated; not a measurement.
{"formula": "K4Pu3TiTe8", "space_group": "R-3m", "property": "relaxed structure and formation energy", "method": {"name": "r²SCAN+rVV10", "program": "dft", "known_error": "On compounds of Pa to Cm in our tests, with or without rVV10, it missed over 50 measured formation enthalpies by 0.07 to 0.08 eV per atom and 147 volumes by 2.2% on average."}, "notes": ["A learned potential took the relaxation's first steps, and DFT finished it. No distortion of lower symmetry was looked for, except any that an order of spins or orbitals brings, so the crystal may be unstable against one.", "The hull is built from a list of measured and predicted phases of these elements, in the same method. Most of those were relaxed by a learned potential and then loosely by DFT, which in a few left the potential's cell as it was.", "In our tests the cohesive energies of 22 transition metals missed by 0.4 eV per atom on average, and a compound carries its elements' errors in proportion.", "In our tests the cohesive energies of Th to Cm missed by up to 1 eV per atom.", "The density takes Pu's mass number as 244.", "A label such as K1 counts that element's sites, in the structure's order.", "The formation energy is relative to bcc K, distorted δ-Pu (not its usual form, antiferromagnetic in r²SCAN+rVV10, unlike the real metal), ω-Ti (lower in r²SCAN+rVV10 than its usual form) and trigonal Te.", "Our list of phases has no other structure of this formula, so none was compared.", "A partly filled 5f shell has several states in r²SCAN, and a calculation can end in one that is up to 0.1 eV per atom above the lowest, with another gap and another ranking of the magnetic orders.", "The moments on plutonium are the spins alone, without the orbital moment, which opposes the spin and is usually as large or larger. The real moments on plutonium, and their order, may be quite different, or they may vanish. With five 5f electrons plutonium's real moment is about 1 μB at most, and with six it is zero, so a larger spin here doesn't mean a larger real moment.", "Plutonium has no stable isotope, so this crystal is radioactive.", "Without a U, the gap in r²SCAN+rVV10 of a compound with moments on an open d shell can be several times too narrow.", "r²SCAN+rVV10 can choose the wrong magnetic order, or give one to a crystal that really has none."], "caution": "Some of these results are doubtful; see the notes after them.", "values": {"formation_energy_eV_per_atom": -1.338, "energy_above_hull_meV_per_atom": 16, "cohesive_energy_eV_per_atom": 3.82, "band_gap_eV": 0.36, "density_g_per_cm3": 5.8, "volume_Å3_per_atom": 35.02, "magnetic_order": "ferromagnetic", "kind_of_order_is_decided_in_this_method": false, "net_moment_μB_per_formula_unit": 16.0, "dimensions_of_bonding": 3, "is_polar": false, "nearest_neighbours_Å": {"Ti–Te": 2.94, "Pu–Te": 3.13, "K–Te": 3.44}, "neighbours": {"K1": "6 Te at 3.63 Å [KTe₆ octahedron, angles 82 to 98°]", "K2": "6 Te (2 at 3.44 and 4 at 3.46 Å) [KTe₆ octahedron, angles 75 to 105°]", "Pu": "6 Te (2 at 3.13 and 4 at 3.14 Å) [PuTe₆ octahedron, angles 82 to 98°]", "Ti": "6 Te at 2.94 Å [TiTe₆ octahedron]", "Te1": "3 Pu at 3.13 Å and 3 K at 3.44 Å", "Te2": "1 Ti at 2.94 Å, 2 Pu at 3.14 Å and 3 K (2 at 3.46 and 1 at 3.63 Å)"}, "lowest_mixture_of_other_formulas": [{"formula": "KPuTe2", "space_group": "R-3m", "share_of_atoms": 0.75, "formation_energy_eV_per_atom": -1.457, "structure_is_from": "Alexandria"}, {"formula": "K4TiTe4", "space_group": "P4_2/nmc", "share_of_atoms": 0.128, "formation_energy_eV_per_atom": -1.169, "structure_is_by_analogy": true}, {"formula": "KTi12Te16", "space_group": "P-1", "share_of_atoms": 0.082, "formation_energy_eV_per_atom": -0.905, "structure_is_by_analogy": true}, {"formula": "KTi5Te8", "space_group": "C2/m", "share_of_atoms": 0.04, "formation_energy_eV_per_atom": -0.934, "structure_is_by_analogy": true}], "energy_above_that_mixture_meV_per_atom": 16}, "structure": {"cell": {"a": 8.959, "c": 24.188}, "sites": [["K", "3a", 0, 0, 0], ["K", "9e", 0.5, 0, 0], ["Pu", "9d", 0.5, 0, 0.5], ["Ti", "3b", 0, 0, 0.5], ["Te", "6c", 0, 0, 0.2395], ["Te", "18h", 0.1563, 0.8437, 0.5684]], "relaxed_in": "r²SCAN+rVV10", "before_relaxation": {"source": "a calculated one from the Alexandria database", "space_group": "R-3m", "cell": {"a": 8.916, "c": 24.645}, "sites": [["K", "3a", 0, 0, 0], ["K", "9e", 0.5, 0, 0], ["Pu", "9d", 0.5, 0, 0.5], ["Ti", "3b", 0, 0, 0.5], ["Te", "6c", 0, 0, 0.2377], ["Te", "18h", 0.156, 0.844, 0.567]]}}, "notes_on_the_results": {"notes": ["Through its 6 Te, Pu shares edges with 4 Pu and 2 Ti. Through its 6 Te, Ti shares edges with 6 Pu. That count leaves out K.", "The magnetic order is undecided, since an order that lay near or below parallel spins in rougher runs has no final run on this structure.", "A distortion to a lower symmetry shifts atoms by up to 0.01 Å, which is averaged out in the structure that is given. Before that averaging, Ti has 6 Te (4 at 2.93 and 2 at 2.95 Å).", "Whether the band gap is direct is left open, since the calculated cell is nearly 4 copies of a smaller one, whose bands it folds together. Spin–orbit coupling, which is left out, splits the 5f bands of plutonium, and may change the band gap markedly.", "Its bands and formation energy have no values with spin–orbit coupling, since the further runs for that didn't find the crystal's gap again, even without the coupling. In r²SCAN+rVV10 their gaps are 0.15 eV with it and 0.17 eV without it, on their own k-mesh."]}, "run_times": {"relaxation_and_ground_state": ["The learned potential PET-OMat, first guess at the structure, which DFT may not use (16 atoms): 11 s on 4 vCPUs (Intel Xeon).", "r²SCAN+rVV10 single point (16 atoms, 16 k-points, spin-polarised): 3.8 min on 4 vCPUs (Intel Xeon).", "r²SCAN+rVV10 single point, 12 runs (spin-polarised): from 63 s (16 atoms, 108 k-points, light settings) to 9.6 min (32 atoms, 49 k-points, light settings) on 16 vCPUs, summing to 40 min.", "r²SCAN+rVV10 single point (16 atoms, 432 k-points, spin-polarised): 14 min on 32 vCPUs (Intel Xeon).", "r²SCAN+rVV10 relaxation, 8 runs (16 atoms, spin-polarised): from 2.8 min (36 k-points, 5 steps) to 9.5 min (50 k-points, 4 steps) on 16 vCPUs, summing to 47 min.", "r²SCAN+rVV10 relaxation (16 atoms, 72 k-points, spin-polarised, 4 steps): 15 min on 32 vCPUs (Intel Xeon).", "r²SCAN+rVV10 relaxation, with its SCF unconverged, 2 runs (16 atoms, spin-polarised): 97 s (36 k-points) and 7.5 min (72 k-points) on 16 vCPUs.", "r²SCAN+rVV10 single point with band energies, 3 runs (16 atoms, spin-polarised): from 2.6 min (3×3×3 k-mesh, bands at 14 k-points) to 6.6 min (72 k-points, bands at 77 k-points) on 16 vCPUs (Intel Xeon), summing to 13 min.", "r²SCAN+rVV10+SOC single point with band energies, 2 runs (16 atoms, 3×3×3 k-mesh): 25 min (bands at 14 k-points) and 33 min (with a search for the band edges over many further k-points) on 16 vCPUs (AMD EPYC).", "Together these used 60 vCPU-hours."]}}